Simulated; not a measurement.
{"material": "amorphous C₇₄H₂₆ at 2.630 g/cm³", "nominal_atomic_percent": {"C": 74.0, "H": 26.0}, "how_its_cells_were_made": "Learned potentials (NEPs) cooled 6 melts of about 123 atoms (starting temperature 4000 K) at 8.8 to 140 K/ps, at the stated density. Of several coolings of each, the amorphous one of lowest energy was annealed by the learned potential PET-MAD. The amorphous ones were 6 from NEP89. VASP, in r²SCAN+rVV10 without spin, then relaxed each glass's atoms at 0 K. Springs hindered gas molecules from forming while it was hot. The density is an input. So fast a quench leaves far more dangling bonds than a real film has, and the composition may really crystallise or unmix.", "cell": "Number 5 of 6. One cell's values scatter about the glass's.", "atoms_in_the_cell": {"C": 91, "H": 32}, "structure": {"method": "A learned potential's quench, last relaxed in r²SCAN+rVV10 by our DFT code.", "cubic_cell_side_angstrom": 8.923, "positions_angstrom": {"C": [[4.96, 2.75, 1.9], [7.71, 6.98, 4.63], [7.6, 5.18, 0.64], [7.12, 5.88, 6.69], [6.89, 8.63, 7.45], [4.28, 8.6, 0.32], [3.15, 6.73, 8.16], [7.65, 6.59, 3.34], [0.31, 4.5, 2.52], [8.18, 1.09, 3.15], [7.41, 3.13, 1.89], [3.53, 8.57, 3.84], [4.88, 8.05, 4.38], [2.96, 7.82, 0.22], [6.99, 5.38, 2.85], [0.51, 3.24, 2.95], [7.4, 7.7, 8.24], [2.71, 2.86, 5.91], [5.16, 3.64, 3.1], [6.0, 3.7, 8.71], [6.93, 0.22, 1.25], [3.87, 3.16, 0.81], [4.55, 3.37, 8.38], [5.46, 1.31, 5.36], [7.8, 6.42, 7.71], [0.53, 0.68, 7.03], [6.25, 0.94, 8.01], [8.57, 1.82, 7.53], [4.75, 0.39, 7.94], [4.08, 7.08, 7.03], [1.74, 6.42, 7.73], [1.27, 7.35, 4.59], [2.01, 2.9, 7.27], [7.03, 2.03, 7.15], [0.47, 2.96, 7.06], [6.76, 7.81, 0.63], [1.07, 5.82, 0.14], [6.32, 8.14, 6.26], [0.59, 8.54, 0.63], [1.32, 6.54, 1.61], [3.79, 4.5, 7.74], [3.84, 5.53, 8.82], [4.14, 4.82, 6.35], [6.78, 1.79, 5.67], [5.15, 6.63, 4.92], [1.71, 0.71, 7.9], [3.11, 4.56, 0.93], [4.4, 6.15, 6.09], [1.74, 8.61, 8.88], [1.79, 4.47, 0.19], [5.3, 7.47, 0.76], [2.35, 1.82, 8.22], [5.27, 8.84, 5.56], [0.3, 3.18, 5.6], [8.14, 4.17, 5.3], [4.57, 1.35, 2.37], [4.59, 1.88, 4.55], [2.97, 1.93, 0.67], [1.67, 3.57, 5.03], [6.3, 2.68, 1.02], [2.86, 8.59, 2.4], [2.67, 7.3, 1.62], [1.79, 3.0, 3.62], [8.27, 7.66, 2.53], [1.13, 5.61, 2.79], [3.98, 3.72, 5.54], [6.79, 3.44, 7.48], [1.52, 5.94, 4.17], [6.6, 6.81, 5.64], [8.52, 5.68, 8.75], [2.31, 1.62, 3.49], [2.29, 4.24, 7.7], [1.61, 5.28, 6.76], [2.44, 8.2, 4.91], [8.29, 2.41, 2.66], [3.75, 0.66, 1.37], [4.72, 8.33, 6.85], [5.76, 4.94, 3.14], [1.78, 5.07, 5.22], [7.61, 0.07, 2.48], [1.8, 0.65, 2.74], [6.55, 1.28, 0.51], [0.34, 7.6, 1.64], [7.05, 4.43, 6.37], [3.7, 1.18, 3.72], [4.58, 3.28, 4.32], [7.86, 4.55, 1.93], [5.18, 6.0, 0.32], [4.79, 5.84, 3.73], [6.18, 5.1, 0.27], [8.92, 7.71, 4.92]], "H": [[7.45, 1.01, 5.33], [3.06, 4.88, 1.96], [0.91, 0.77, 2.18], [1.14, 3.68, 0.54], [0.06, 2.24, 5.13], [2.93, 7.61, 5.66], [6.96, 2.64, 5.05], [2.8, 1.83, 5.62], [4.57, 6.53, 2.94], [5.47, 0.81, 2.62], [3.84, 5.35, 3.92], [0.54, 5.11, 6.83], [0.11, 8.63, 7.06], [2.52, 3.62, 3.1], [4.55, 2.52, 7.73], [7.65, 3.93, 4.37], [8.8, 0.39, 0.45], [8.6, 5.13, 5.11], [7.19, 7.06, 1.25], [0.78, 0.93, 6.0], [2.1, 2.1, 1.31], [3.42, 6.61, 1.94], [4.03, 1.13, 7.67], [8.78, 8.65, 5.4], [0.11, 3.8, 7.64], [8.58, 1.85, 8.62], [5.2, 7.47, 1.85], [6.15, 4.33, 5.76], [8.85, 0.84, 3.94], [2.13, 0.18, 5.41], [5.67, 8.19, 3.64], [1.24, 7.3, 7.36]]}}, "density": {"method": "It's an input.", "g_per_cm3": 2.63}, "pressure": {"method": "The static pressure at that density, in r²SCAN+rVV10 by our DFT code.", "known_error": "It was within 1.5 GPa of VASP's in 19 films. It depends on the quench, and isn't a prediction of a deposited film's stress.", "caution": "Some of these results are doubtful; see the notes after them.", "gpa": 20.7, "notes_on_the_results": {"caution": ["At this density the quenched network is strongly compressed, so the values below aren't those of a film that is free of stress."]}}, "thermal_conductivity": {"method": "Calculated by the harmonic theory of Allen and Feldman, in r²SCAN+rVV10 without spin, by our plane-wave PAW DFT code. That relaxed the cell's atoms again at its volume, to 0.003 eV/Å, and found its force constants by perturbation theory, at 500 eV and the k-point (¼, ¼, ¼). They were interpolated to 4×4×4 wavevectors. The long-ranged forces of the Born charges are left out in this cell, where the filled and empty levels at that k-point, which may be a defect's, lie within 0.5 eV, and the levels there are smeared by 0.05 eV. A mode's diffusivity sums its couplings to the others by the heat flux, and we gave that sum's delta function a Gaussian's standard deviation of 2.8 meV, which is four spacings of the lower half of the modes. The modes have Bose–Einstein statistics, and the structure is frozen at every temperature. Anharmonicity, the long free paths of sound waves, any electrons' heat and a film's interfaces are left out.", "known_error": "It failed its check, and can read far too low. For 17 films of silicon nitride, silicon and carbon at room temperature, it gave a median 0.7 of the measured value, and 0.4 to 1.0 for eight in ten. It told them apart no better than one constant does. Hydrogenated silicon came out at a third of the measured value, and a bulk diamond-like carbon at under a tenth. Three carbon films read 0.8 to 1.5 at room temperature, and 0.4 to 0.9 at 100 K.", "cautions": ["Some of these results are doubtful; see the notes after them."], "at_300_k_w_per_m_k": 1.73, "along_x_y_and_z_at_300_k_w_per_m_k": [1.61, 2.15, 1.43], "by_temperature_w_per_m_k": {"100 K": 0.432, "150 K": 0.796, "200 K": 1.15, "250 K": 1.46, "300 K": 1.73, "400 K": 2.14, "500 K": 2.41, "600 K": 2.6}, "notes_on_the_results": {"cautions": ["In this cell, halving or doubling the Gaussian changes the value at 300 K by 12%.", "In this cell, halving or doubling the Gaussian changes the value at 100 K by 37%."]}}, "run_times": ["r²SCAN+rVV10 relaxation, perturbation theory and Allen–Feldman sums in our DFT code (123 atoms): 375 s on 16 vCPUs (AMD EPYC)."]}